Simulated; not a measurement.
{"material": "amorphous SiO₂/largely crystalline HfO₂ with an oxide layer of 75% Ga and 25% Nb", "family": "dipole layers between amorphous silica and largely crystalline hafnia", "design": {"dopant": "Nb", "codopant": "Ga", "share": 75}, "added_cations_1e14_per_cm2": {"Ga": 5.44, "Nb": 1.81}, "method": "Learned potentials made this structure. NEP89 quenched the two films, and PET-MAD relaxed them, and then, with every mass set to 25 u, melted the middle of the stack at 5000 K, held it at 3200 K for 4.5 ps, cooled it to 1400 K in 9 ps and then to 100 K, and relaxed it. r²SCAN at 500 eV (PAW, Γ point, dipole correction) then relaxed it for up to 12 steps, towards 0.12 eV/Å. Atoms tagged 0 stayed where the potentials put them, and those tagged 2 moved as one body. The undoped stacks' and crystalline oxides' values were calculated beforehand in the DFT code, with the same PAW files. A threshold shift is the vacuum step of a blank, which is the same stack with a layer of HfO₂, less this stack's.", "check_against_measurements": "This method missed its check: for six elements, differences between mean shifts were 0.32 V off, where 0.25 was allowed and predicting no change gives 0.44. That supports a large change's direction, and not its size. The other quantities are unchecked. No measured shift was compared for Ga. No measured shift was compared for Nb.", "limits": "There is no silicon channel, gate metal or fixed charge, and the layer was put at the interface by hand. The potentials have no explicit long-range electrostatics. PET-MAD's energies favour large dipoles more than r²SCAN's do, so it probably exaggerates differences between layers. The slab's free faces can set its gap. The melt's height is fixed by an assumed volume for each oxide, which the added thickness mostly repeats.", "note": "This is one small glass. Its step scatters from glass to glass by 0.6 to 1.2 V, depending on the layer, so only the mean of many is a prediction. A state's shares are as the DFT code divides it among the atoms, and another division would give other shares.", "zero_of_the_shifts": "The blank only adds HfO₂ to HfO₂, which should shift nothing, yet its vacuum step lies 0.26 ± 0.05 V from that of the stack with no layer, for an unknown cause. So the zero of these shifts is unsure by about that much, and those from the blank were mostly more negative than the measured ones.", "threshold_shift_of_all_cells_V": {"mean": 0.107, "standard_error": 0.062, "cells": 126, "mean_from_the_stack_with_no_layer": 0.369}, "r2SCAN": {"vacuum_step_hafnia_less_silica_eV": -2.278, "slab_gap_eV": 3.693, "highest_filled_state_shares": {"Si": 0.02, "O": 0.96, "Hf": 0.0, "Ga": 0.02, "Nb": 0.0}, "lowest_empty_state_shares": {"Si": 0.01, "O": 0.37, "Hf": 0.07, "Ga": 0.05, "Nb": 0.5}, "threshold_shift_V": 1.037, "largest_force_left_eV_per_angstrom": 0.051, "dopants": {"Ga": {"effective_coordination_number": 4.18, "oxygen_bond_angstrom": 1.871, "share_of_its_oxygens_on_Si": 0.3, "share_of_its_oxygens_on_Hf": 0.6}, "Nb": {"effective_coordination_number": 4.34, "oxygen_bond_angstrom": 1.89, "share_of_its_oxygens_on_Si": 0.44, "share_of_its_oxygens_on_Hf": 0.44}}, "Si_O_Si_bridges": 41, "oxygens_on_one_Si": 14, "O_O_bonds": 0}, "structure_from_the_learned_potentials": {"cell_angstrom": [10.5, 10.5, 29.0], "elements": "Si Si O O O O Si Si O Si Si Si O O Si O O O O O Si Si Si O Si Si O O Si Si O Si O O O O O Si Si O O O O O O O O O O O Si O Si O O O Si O O O Si O O O O O O O O Si Si O O O O O Hf Hf Hf O O O Hf O O O O O Hf O Hf O Hf O O O O Hf O O Hf O Hf Hf Hf O O Hf Hf O Hf O O O O O Hf O O O O O Hf Hf Hf O Hf O Hf O O O O O O Hf O O O O O Hf O Hf O Ga O O O Ga Ga O O Nb O O O O O Ga Nb Ga O O O Ga", "tags": "1110111010001000001010101001111100010000111001100100101001011110011001011121111112121222212121211222122211121122221211122121211222111122222211211111111111111111111111", "positions_angstrom": [[1.728, 1.622, 11.249], [8.054, 1.076, 9.237], [1.888, 5.689, 9.621], [2.651, 1.291, 7.276], [2.456, 9.645, 13.749], [1.798, 9.146, 16.158], [3.434, 10.175, 12.576], [8.625, 1.405, 6.166], [0.291, 4.867, 12.576], [2.862, 2.906, 7.206], [1.826, 6.92, 8.559], [10.411, 3.842, 6.117], [2.254, 6.782, 13.471], [6.499, 3.457, 7.44], [7.624, 4.631, 7.484], [4.256, 3.054, 6.285], [7.015, 5.874, 6.66], [8.949, 10.359, 5.744], [4.968, 10.136, 13.041], [7.37, 8.236, 5.618], [9.462, 0.76, 11.996], [3.783, 0.12, 7.313], [2.697, 4.334, 10.028], [3.461, 9.398, 6.282], [7.366, 7.191, 11.566], [7.291, 8.768, 8.824], [8.755, 1.414, 7.81], [8.549, 6.093, 11.732], [2.153, 2.897, 16.02], [7.572, 3.819, 10.24], [8.384, 1.293, 13.083], [5.24, 5.155, 11.825], [2.096, 7.242, 5.413], [6.136, 8.044, 7.934], [7.091, 1.838, 5.68], [5.465, 1.444, 17.857], [9.135, 4.276, 7.029], [0.604, 6.722, 5.9], [6.324, 7.329, 6.471], [3.176, 3.6, 8.665], [0.374, 1.519, 12.135], [9.684, 9.666, 12.445], [7.207, 2.36, 9.682], [7.843, 4.937, 9.047], [9.776, 2.42, 5.534], [7.599, 8.075, 10.24], [1.637, 8.377, 9.292], [1.421, 3.504, 6.7], [3.222, 7.095, 7.736], [8.958, 3.664, 11.081], [3.409, 7.758, 6.258], [8.639, 8.682, 7.865], [9.175, 4.699, 12.311], [4.869, 7.239, 5.749], [3.227, 9.254, 11.234], [10.0, 7.893, 5.635], [8.78, 8.806, 6.217], [1.668, 0.505, 10.042], [7.026, 10.352, 9.072], [5.852, 6.629, 11.478], [4.869, 1.23, 16.301], [6.365, 4.149, 11.245], [2.994, 1.21, 12.176], [5.224, 0.85, 7.089], [3.758, 9.966, 8.774], [1.843, 3.168, 10.776], [3.876, 4.823, 11.017], [0.204, 5.249, 5.28], [0.657, 6.54, 7.518], [2.549, 9.632, 9.825], [5.748, 2.313, 6.568], [9.078, 0.721, 10.431], [8.295, 6.984, 19.14], [3.604, 2.719, 19.679], [7.897, 2.466, 23.715], [8.944, 2.025, 19.195], [7.916, 1.204, 15.018], [5.127, 4.217, 19.582], [7.147, 6.117, 17.592], [6.241, 2.427, 20.042], [4.615, 10.169, 16.084], [2.647, 5.971, 23.708], [10.05, 7.555, 19.702], [10.339, 2.469, 23.658], [3.514, 2.1, 16.377], [7.899, 5.965, 23.71], [2.641, 9.47, 23.712], [10.293, 7.722, 21.701], [9.044, 7.718, 23.287], [1.647, 3.709, 17.37], [6.457, 9.466, 22.187], [1.052, 2.344, 20.076], [9.045, 0.715, 23.29], [9.041, 5.433, 17.156], [7.57, 4.212, 21.898], [9.63, 10.396, 15.135], [9.136, 9.504, 19.433], [3.791, 0.717, 23.288], [5.043, 0.716, 21.703], [7.572, 0.714, 21.902], [1.769, 4.054, 19.308], [5.044, 7.715, 21.701], [3.791, 7.719, 23.285], [3.793, 4.218, 23.289], [2.045, 9.158, 18.229], [2.511, 3.957, 14.811], [4.913, 5.585, 16.62], [1.208, 5.971, 22.182], [7.699, 9.21, 18.094], [5.808, 6.112, 19.933], [6.457, 5.965, 22.186], [7.571, 7.717, 21.9], [5.043, 4.216, 21.705], [10.294, 0.717, 21.702], [1.057, 9.355, 20.051], [10.34, 5.97, 23.655], [10.254, 6.861, 16.391], [7.78, 0.469, 17.179], [6.648, 4.223, 18.204], [2.321, 7.721, 21.893], [2.322, 0.72, 21.896], [6.244, 9.57, 19.914], [6.456, 2.463, 22.188], [7.461, 2.321, 18.032], [1.205, 9.47, 22.182], [8.338, 2.866, 16.221], [4.654, 1.038, 19.689], [10.335, 9.47, 23.657], [1.208, 2.469, 22.184], [2.646, 2.47, 23.713], [10.429, 5.137, 15.205], [8.624, 8.074, 16.753], [0.898, 5.831, 20.006], [5.014, 5.048, 13.41], [5.082, 9.466, 23.655], [9.044, 4.214, 23.285], [5.088, 2.466, 23.661], [5.09, 5.97, 23.661], [7.892, 9.466, 23.72], [2.322, 4.219, 21.898], [7.173, 5.861, 15.52], [10.35, 0.732, 19.559], [10.294, 4.215, 21.699], [4.97, 8.01, 19.512], [8.434, 4.169, 13.626], [2.685, 8.121, 14.744], [3.445, 5.087, 18.848], [10.073, 7.632, 14.498], [6.008, 1.772, 15.306], [3.295, 6.091, 17.218], [5.422, 9.376, 14.604], [3.398, 7.62, 18.267], [7.501, 8.045, 12.946], [1.41, 5.285, 14.036], [1.968, 6.493, 15.982], [3.674, 9.851, 19.299], [0.619, 7.666, 18.038], [4.583, 7.725, 14.813], [1.054, 1.896, 15.444], [0.795, 0.182, 15.865], [8.883, 8.921, 13.951], [8.578, 4.537, 15.396], [7.232, 9.731, 14.809], [6.108, 7.917, 17.855], [0.83, 0.328, 17.827], [5.403, 5.997, 14.881]]}, "structure_after_r2SCAN": {"cell_angstrom": [10.5, 10.5, 29.0], "elements": "Si Si O O O O Si Si O Si Si Si O O Si O O O O O Si Si Si O Si Si O O Si Si O Si O O O O O Si Si O O O O O O O O O O O Si O Si O O O Si O O O Si O O O O O O O O Si Si O O O O O Hf Hf Hf O O O Hf O O O O O Hf O Hf O Hf O O O O Hf O O Hf O Hf Hf Hf O O Hf Hf O Hf O O O O O Hf O O O O O Hf Hf Hf O Hf O Hf O O O O O O Hf O O O O O Hf O Hf O Ga O O O Ga Ga O O Nb O O O O O Ga Nb Ga O O O Ga", "tags": "1110111010001000001010101001111100010000111001100100101001011110011001011121111112121222212121211222122211121122221211122121211222111122222211211111111111111111111111", "positions_angstrom": [[1.726, 1.668, 11.194], [8.04, 1.088, 9.221], [1.896, 5.703, 9.623], [2.651, 1.291, 7.276], [2.526, 9.825, 13.722], [1.783, 9.326, 16.089], [3.483, 10.302, 12.509], [8.625, 1.405, 6.166], [0.322, 4.946, 12.518], [2.862, 2.906, 7.206], [1.826, 6.92, 8.559], [10.411, 3.842, 6.117], [2.255, 6.972, 13.369], [6.499, 3.457, 7.44], [7.624, 4.631, 7.484], [4.256, 3.054, 6.285], [7.015, 5.874, 6.66], [8.949, 10.359, 5.744], [5.023, 10.292, 12.952], [7.37, 8.236, 5.618], [9.486, 0.816, 11.919], [3.783, 0.12, 7.313], [2.704, 4.353, 10.014], [3.461, 9.398, 6.282], [7.372, 7.246, 11.587], [7.291, 8.768, 8.824], [8.755, 1.414, 7.81], [8.517, 6.119, 11.828], [2.173, 3.097, 15.964], [7.568, 3.832, 10.242], [8.361, 1.322, 12.967], [5.246, 5.201, 11.812], [2.096, 7.242, 5.413], [6.136, 8.044, 7.934], [7.091, 1.838, 5.68], [5.488, 1.681, 17.794], [9.135, 4.276, 7.029], [0.604, 6.722, 5.9], [6.324, 7.329, 6.471], [3.176, 3.6, 8.665], [0.387, 1.579, 12.109], [9.719, 9.736, 12.377], [7.2, 2.368, 9.695], [7.843, 4.937, 9.047], [9.776, 2.42, 5.534], [7.632, 8.076, 10.235], [1.639, 8.378, 9.299], [1.421, 3.504, 6.7], [3.222, 7.095, 7.736], [8.962, 3.701, 11.075], [3.409, 7.758, 6.258], [8.639, 8.682, 7.865], [9.204, 4.718, 12.308], [4.869, 7.239, 5.749], [3.233, 9.317, 11.23], [10.0, 7.893, 5.635], [8.78, 8.806, 6.217], [1.653, 0.521, 10.021], [7.026, 10.352, 9.072], [5.862, 6.674, 11.474], [4.898, 1.46, 16.236], [6.373, 4.183, 11.256], [3.029, 1.318, 12.085], [5.224, 0.85, 7.089], [3.758, 9.966, 8.774], [1.806, 3.217, 10.737], [3.881, 4.841, 11.015], [0.204, 5.249, 5.28], [0.657, 6.54, 7.518], [2.541, 9.646, 9.815], [5.748, 2.313, 6.568], [9.125, 0.761, 10.359], [8.324, 7.207, 19.047], [3.618, 2.956, 19.635], [7.9, 2.704, 23.643], [8.937, 2.207, 19.154], [7.942, 1.449, 14.915], [5.166, 4.455, 19.5], [7.18, 6.335, 17.475], [6.253, 2.661, 19.981], [4.632, 10.399, 16.014], [2.65, 6.209, 23.637], [10.069, 7.778, 19.626], [10.342, 2.707, 23.586], [3.544, 2.329, 16.341], [7.902, 6.203, 23.638], [2.643, 9.708, 23.641], [10.295, 7.96, 21.63], [9.046, 7.956, 23.216], [1.628, 3.88, 17.312], [6.459, 9.704, 22.116], [1.06, 2.579, 20.004], [9.047, 0.953, 23.218], [9.088, 5.672, 17.064], [7.573, 4.451, 21.827], [9.644, 10.632, 15.056], [9.173, 9.722, 19.344], [3.794, 0.955, 23.216], [5.046, 0.954, 21.632], [7.575, 0.952, 21.83], [1.809, 4.271, 19.233], [5.046, 7.953, 21.629], [3.794, 7.957, 23.213], [3.796, 4.456, 23.218], [2.066, 9.382, 18.153], [2.546, 4.172, 14.781], [5.022, 5.862, 16.559], [1.21, 6.209, 22.11], [7.741, 9.431, 18.004], [5.812, 6.341, 19.876], [6.46, 6.203, 22.115], [7.574, 7.956, 21.828], [5.046, 4.455, 21.633], [10.297, 0.955, 21.63], [1.092, 9.596, 19.983], [10.342, 6.208, 23.583], [10.312, 7.112, 16.308], [7.783, 0.684, 17.102], [6.695, 4.453, 18.138], [2.324, 7.96, 21.822], [2.325, 0.959, 21.825], [6.261, 9.813, 19.858], [6.459, 2.701, 22.116], [7.489, 2.532, 17.957], [1.207, 9.709, 22.111], [8.401, 3.062, 16.196], [4.669, 1.275, 19.617], [10.338, 9.709, 23.586], [1.21, 2.708, 22.113], [2.648, 2.708, 23.642], [10.472, 5.398, 15.103], [8.669, 8.308, 16.665], [0.943, 6.059, 19.948], [5.022, 5.14, 13.406], [5.084, 9.704, 23.584], [9.047, 4.453, 23.214], [5.09, 2.704, 23.59], [5.092, 6.208, 23.589], [7.895, 9.705, 23.649], [2.324, 4.458, 21.827], [7.252, 6.049, 15.398], [10.38, 0.96, 19.479], [10.296, 4.454, 21.628], [5.006, 8.256, 19.427], [8.546, 4.109, 13.647], [2.71, 8.282, 14.672], [3.491, 5.279, 18.709], [10.109, 7.88, 14.443], [6.039, 2.015, 15.25], [3.382, 6.339, 17.126], [5.44, 9.582, 14.543], [3.433, 7.847, 18.199], [7.495, 8.159, 12.936], [1.452, 5.46, 13.936], [2.042, 6.707, 15.896], [3.704, 10.087, 19.214], [0.658, 7.881, 17.982], [4.625, 7.91, 14.731], [1.102, 2.09, 15.347], [0.818, 0.381, 15.772], [8.866, 9.117, 13.901], [8.661, 4.723, 15.358], [7.241, 9.958, 14.771], [6.151, 8.14, 17.793], [0.862, 0.555, 17.748], [5.47, 6.199, 14.784]]}, "run_times": ["melt and quench of 2 cells with the learned potential PET-MAD, 64 runs (166 atoms): 2,062 to 4,913 s each on 4 vCPUs (AMD EPYC, Intel Xeon).", "r²SCAN relaxation, 128 runs (166 atoms): 105 to 1,262 s each on 16 vCPUs (AMD EPYC, Intel Xeon).", "HSE06 single point, 4 runs (166 atoms): 441 to 734 s each on 16 vCPUs (AMD EPYC)."]}